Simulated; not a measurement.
{"formula": "Au2SeBr6", "space_group": "C2/c", "property": "orbital make-up of the electronic states", "method": {"name": "r²SCAN+rVV10, with Löwdin's projections of the states", "program": "our DFT code", "known_error": "In our tests on 61 crystals, our DFT code and VASP agreed within 0.05 eV on a centre and 1 point on a share nine times in ten, but another choice of orbitals often changes a share by 10 to 60% of itself, and typically moves a centre by 0.1 eV, or by 0.3 for an early metal's d and 0.7 for a metal's p."}, "notes": ["Our DFT code projects the states on free atoms' orbitals, made orthogonal by Löwdin's method, and our own script averages over energy, so counts and shares are approximate.", "A shell's centre is the mean energy of the middle 80% of its filled states, over all its element's atoms, and its marks are the means around their 10% and 90% points. Its count includes its share of the bonds, so a formally empty shell has one too.", "Energies are from the valence-band top, and states are counted down to −12 eV, or −17 for Se 4p and Br 4p. A shell may have gaps between its marks, so its centre is a mean and needn't be a level. Weight in a distant band can pull a mark far out, and the centre too.", "The shares of the highest filled and the lowest empty state are means over any states that are degenerate with them. Those within 0.3 eV can differ, since a flatter band nearby can outweigh that state.", "The rest of the states lies in shells that aren't named, such as most elements' outer s, or in no orbital, as between the atoms. Most metals' empty p shells aren't projected on, so their neighbours' counts and shares take in part of that weight.", "These states are calculated without spin–orbit coupling, which would split Au 5d, Br 4p and Se 4p.", "The remaining notes are on the crystal's structure and ground state.", "In our tests on compounds of Rh, Ir, Pd, Pt or Au with oxygen or a halogen, the gap in r²SCAN+rVV10 was typically 30 to 50% narrower than HSE06's, which may itself be too wide.", "With spin–orbit coupling a gap in r²SCAN+rVV10 is usually too narrow, so it needn't be nearer the real one than the gap without."], "caution": "The crystal's structure or ground state is in some doubt; see the notes after the results.", "values": {"filled_shells": {"Au 5d": {"electrons_per_atom": 9.7, "centre_eV": -2.46, "lower_mark_eV": -4.5, "upper_mark_eV": -1.0}, "Se 4p": {"electrons_per_atom": 3.2, "centre_eV": null, "lower_mark_eV": null, "upper_mark_eV": -4.8}, "Br 4p": {"electrons_per_atom": 5.2, "centre_eV": -2.72, "lower_mark_eV": -5.6, "upper_mark_eV": -1.1}}, "shares_within_0.3_eV_of_the_valence_band_top_percent": {"Au 5d": 49, "Br 4p": 36, "Se 4p": 1, "the rest": 14}, "shares_within_0.3_eV_of_the_conduction_band_bottom_percent": {"Br 4p": 51, "Se 4p": 42, "Au 5d": 1, "the rest": 6}, "shares_of_the_highest_filled_state_percent": {"Au 5d": 52, "Br 4p": 35, "the rest": 13}, "shares_of_the_lowest_empty_state_percent": {"Br 4p": 48, "Se 4p": 43, "the rest": 8}}, "structure": {"cell": {"a": 12.924, "b": 13.108, "c": 6.342, "beta": 93.96}, "sites": [["Au", "8f", 0.1139, 0.0019, 0.3422], ["Se", "4e", 0, 0.4067, 0.25], ["Br", "8f", 0.1136, 0.2856, 0.1041], ["Br", "8f", 0.1209, 0.4302, 0.5927], ["Br", "8f", 0.1244, 0.1412, 0.5983]], "relaxed_in": "r²SCAN+rVV10", "starting_structure": "a calculated one from the Alexandria database"}, "ground_state": {"method": "r²SCAN+rVV10", "program": "our DFT code", "energy_above_hull_meV_per_atom": 88, "magnetic_order": "none"}, "notes_on_the_results": {"notes": ["Part of Se 4p lies far down, among the s bands, which pull its lower mark down to −11.6 eV, and can pull its centre too, which comes out at −6.00 eV, so neither is given as a value.", "The remaining notes are on the crystal's structure and ground state.", "The crystal's relaxation moved far from the starting structure."]}, "run_times": {"this_property": ["Our DFT code, r²SCAN+rVV10 single point with density of states (18 atoms, 36 k-points, 324-point k-mesh for the density of states): 69 s on 16 vCPUs (Intel Xeon)."]}}